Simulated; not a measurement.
{"formula": "Sc2ZrIr3", "space_group": "Cmmm", "property": "Bader charges", "method": {"name": "r²SCAN, with Bader's analysis of the density", "program": "our DFT code", "known_error": "In our tests on over 100 crystals, our DFT code's and VASP's mean charges of an element differed by 0.01 e in the median, and by about 0.3 e at most, in perchlorates, where our DFT code's match a calculation with all the electrons."}, "notes": ["A Bader charge is not an oxidation state: in a salt it's usually smaller, and in an alloy it also counts how the atoms share the space.", "Our own script averages the atoms' charges, and gives any maximum of the density on a bond between two like atoms of a non-metal or metalloid to those atoms.", "Electrons between the atoms, as in an electride, count as an atom's unless the density has a maximum there.", "The values leave out spin–orbit coupling."], "structure": {"cell": {"a": 4.453, "b": 13.353, "c": 3.442}, "sites": [["Sc", "4i", 0, 0.3309, 0], ["Zr", "2a", 0, 0, 0], ["Ir", "2c", 0.5, 0, 0.5], ["Ir", "4j", 0, 0.1652, 0.5]], "relaxed_in": "r²SCAN", "starting_structure": "a calculated one from the Alexandria database"}, "values": {"mean_charges_e": {"Sc": 1.63, "Zr": 1.77, "Ir": -1.68}, "mean_basin_volumes_Å3": {"Sc": 9.6, "Zr": 12.2, "Ir": 23.6}}, "ground_state": {"method": "r²SCAN", "program": "our DFT code", "energy_above_hull_meV_per_atom": 27, "magnetic_order": "none"}, "run_times": {"this_property": ["Our DFT code, r²SCAN single point with Bader charges (6 atoms, 864 k-points): 28 s on 4 vCPUs (Intel Xeon)."]}}